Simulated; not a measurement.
{"formula": "GeTa2O6", "space_group": "Cc", "property": "point defect", "of": {"defect": "O vacancy", "site": ["O", "4a", 0.4235, 0.4244, 0.0804]}, "method": {"name": "DD-RSH-CAM supercell at one k-point, with the atoms held where r²SCAN left them after a search in PBEsol, and corrected for its size", "program": "VASP 6.6.1, with our DFT code for the band gap and the permittivities, and pydefect 0.10.1 for the correction", "known_error": "Seven anion vacancies' levels were 0.2 eV from measured ones on average."}, "notes": ["The remaining notes are on the crystal's structure and ground state.", "The gap in r²SCAN is typically 20 to 30% too narrow, by our tests."], "caution": "Some of these results are doubtful; see the notes after them.", "structure": {"cell": {"a": 16.9, "b": 4.856, "c": 5.547, "beta": 90.03}, "sites": [["Ge", "4a", 0, 0.1912, 0], ["Ta", "4a", 0.1637, 0.2474, 0.3718], ["Ta", "4a", 0.3268, 0.2544, 0.0341], ["O", "4a", 0.0618, 0.0775, 0.2991], ["O", "4a", 0.1348, 0.4578, 0.6354], ["O", "4a", 0.2103, 0.0627, 0.0495], ["O", "4a", 0.2738, 0.436, 0.3448], ["O", "4a", 0.3502, 0.044, 0.7607], ["O", "4a", 0.4235, 0.4244, 0.0804]], "relaxed_in": "r²SCAN", "starting_structure": "a guess, made by putting other elements into another crystal's structure, and relaxing or resizing it with learned potentials"}, "values": {"host_band_gap_eV": 3.85, "stable_charges": [2, 0], "further_charges_may_be_stable": true, "transition_levels": [{"charges": "+2/0", "above_valence_band_eV": 2.72, "below_conduction_band_eV": 1.13}]}, "ground_state": {"method": "r²SCAN", "program": "our DFT code", "energy_above_hull_meV_per_atom": 18, "magnetic_order": "none"}, "notes_on_the_results": {"notes": ["Charges from +2 to −2 were calculated, in a supercell of 72 atoms whose images lie 10.4 Å apart. There, at one mean-value k-point, away from Γ, VASP relaxed 14 defect structures with PBEsol, and then, with r²SCAN, the best at each charge that the defect held. A relaxation stops, often at its first step in the second functional, once it is predicted to gain under 4 meV more in the first or 8 meV in the second, and that gain is counted. One that runs out of steps may have up to 50 meV left. The size correction (after Kumagai and Oba) uses a static permittivity of 20 to 45 by axis. Of three sites it is on the one that is lowest at a charge of +2, by 0.41 and 0.82 eV in PBEsol. Its other charges were started only there, and on another site its levels may differ. Of the six sites that O has, only three were calculated.", "VASP then ran DD-RSH-CAM on three of the defect's structures and on the perfect cell, with the atoms held. Those are the states that were stable in r²SCAN or might become so, and the hybrid hasn't tested any other charge. The valence-band top is the perfect cell's highest level, moved by r²SCAN's step from its k-point to the true top, and the gap of 3.8 eV is DD-RSH-CAM's by our DFT code. These values leave out spin–orbit coupling, which narrows the ground state's gap by 0.05 eV. DD-RSH-CAM's share of exact exchange falls from 100% at short range to 19% at long range, which is the inverse of the crystal's electronic permittivity, and is half way between at 0.4 Å. Where a band edge is made of d levels whose shell isn't full, DD-RSH-CAM's gap can be far too wide: by 1 to 3 eV in the monoxides from MnO to NiO (Liu et al., 2020, J. Phys.: Condens. Matter 32, 015502). In our tests it is 0.7 eV too wide in TiO₂, whose shell is empty, and in LiCoO₂, whose cobalt has no moment, it is 6.5 eV where HSE06 gives 4.2.", "As the Fermi level rises through the gap, the defect's charge goes from +2 to 0. (+2/0) lies 2.72 eV above the valence-band top and 1.13 eV below the conduction-band bottom. It takes more than one electron at once, but there the charge +1 lies 0.00 eV higher, so near that a negative U isn't shown. No negative state was found to be stable in the gap.", "Counting from the valence-band top, the study from r²SCAN's energies, in HSE06's gap of 3.3 eV, has (+2/+1) at 2.10 eV; (+1/0) at 2.23 eV. That puts (+2/+1) 1.20 eV and (+1/0) 1.07 eV below HSE06's conduction-band bottom.", "At a charge of +2, its nearest Ta (at first 1.85 Å away) moves about 0.45 Å outwards, and its nearest Ge (at first 1.88 Å away) moves about 0.5 Å outwards. At a charge of 0, its nearest Ta (at first 1.85 Å away) moves by under 0.05 Å on average, and its nearest Ge (at first 1.88 Å away) moves about 0.45 Å inwards.", "At a charge of +1, DD-RSH-CAM leaves a force of 0.8 eV/Å, net of any in the perfect cell, on an atom of a localised state that misses being stable by 0.00 eV, so that state might gain up to some tenths of an eV by relaxing."]}, "run_times": {"this_property": ["Our DFT code, r²SCAN DFPT permittivity and Born charges with their ground state (18 atoms, 72 k-points, further k-points of its own for the field's response): 17 s on 16 vCPUs (AMD EPYC).", "Our DFT code, RPA@r²SCAN dielectric matrix at one q-point with its ground state (18 atoms, 6 k-points, 949 empty bands, 150 eV screening cutoff): 65 s on 16 vCPUs (Intel Xeon).", "Our DFT code, DD-RSH-CAM single point (18 atoms, 36 k-points): 86 s on 16 vCPUs (Intel Xeon).", "Our DFT code, DD-RSH-CAM's screened stand-in single point with band energies (18 atoms, 36 k-points, bands at 3 k-points): 58 s on 16 vCPUs (AMD EPYC).", "Our DFT code, r²SCAN single point (18 atoms, 36 k-points): 17 s on 4 vCPUs (Intel Xeon).", "Our DFT code, HSE06 single point with band energies (18 atoms, 36 k-points, bands at 3 k-points): 93 s on 16 vCPUs (Intel Xeon).", "Our DFT code, r²SCAN single point with band energies (18 atoms, 100 k-points, bands at 4 k-points): 64 s on 4 vCPUs (Intel Xeon).", "Our DFT code, r²SCAN DFPT Γ-point phonons, permittivity and Born charges with their ground state (18 atoms, 72 k-points, further k-points of its own for the field's response): 71 s on 16 vCPUs (AMD EPYC).", "pydefect, finite-size charge corrections, 15 runs: 1 to 3 s each on 4 vCPUs, summing to 33 s.", "Its runs, timed or not, include those on the perfect crystal, and the semilocal search for the defect's structures."]}}